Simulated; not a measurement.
{"formula": "Sr2MgRhO6", "space_group": "I4/m", "property": "surface energy and band edges", "of": {"face": "(1 1 0)", "terminations": ["half a plane of O, with MgRhO2 at 0.26 Å beneath it as cut", "half a plane of O, with Sr2O2 at 1.69 Å beneath it as cut"]}, "method": {"name": "r²SCAN on a slab", "program": "dft"}, "notes": ["The cut leaves half of one plane on each side, and a face that ends in a whole plane can have very different values.", "The cut breaks 25.8 Sr–O (2.61 to 2.98 Å), 4.8 Mg–O (2.03 Å) and 4.8 Rh–O (1.91 Å) bonds per nm², for the two new faces together.", "The slab's two sides differ, so its energy and stress are their means, and any pair of numbers is in the order of the terminations.", "The slab is bare and stoichiometric. A learned potential (PET-OMat) chose its cut.", "The remaining notes are on the crystal's structure and ground state.", "r²SCAN can choose the wrong magnetic order, or give one to a crystal that really has none."], "caution": "Some of these results are doubtful; see the notes after them.", "structure": {"cell": {"a": 5.534, "c": 7.922}, "sites": [["Sr", "4d", 0, 0.5, 0.25], ["Mg", "2a", 0, 0, 0], ["Rh", "2b", 0, 0, 0.5], ["O", "4e", 0, 0, 0.2576], ["O", "8h", 0.2241, 0.2914, 0]], "relaxed_in": "r²SCAN", "starting_structure": "a calculated one from the Alexandria database", "slab": {"atoms": 120, "thickness_A": 23.5, "surface_cell": {"a": 7.83, "b": 7.92, "gamma": 90.0}}}, "values": {"mean_surface_energy_J_per_m2": null, "ionisation_energy_eV": null, "electron_affinity_eV": null}, "ground_state": {"method": "r²SCAN", "program": "dft", "energy_above_hull_meV_per_atom": 0, "magnetic_order": "antiferromagnetic"}, "notes_on_the_results": {"notes": ["As cut, the slab has an electric field inside, from a polar cut or from charge that passes between its sides, and it wasn't relaxed. Another termination of this face needn't have one. Such a field tilts a slab's levels, and makes its energy depend on its thickness. So its figures are unreliable, and none is given as a value.", "The remaining notes are on the crystal's structure and ground state.", "The crystal's relaxation began in space group P2_1/c with 20 atoms in the primitive cell, and ended within 0.03 Å of the higher symmetry of space group I4/m.", "Without a U, the gap in r²SCAN of a compound with moments on an open d shell can be several times too narrow.", "The ground state leaves out spin–orbit coupling, which is strong on Rh, and can change or remove the moments, and with them the order and any gap."], "on_the_method": {"known_error": "None applies, since it gives no value."}}, "run_times": {"this_property": ["The learned potential PET-OMat, first guess at the structure, which DFT may not use (40 atoms): 9 s on 4 vCPUs (AMD EPYC).", "The learned potential PET-OMat, screening and relaxations of candidate slabs, 5 runs: from 12 s (at most 96 atoms) to 8.2 min (at most 200 atoms, 5 faces) on 16 vCPUs, summing to 16 min.", "r²SCAN single point, 18 runs (spin-polarised): from 33 s (40 atoms, 80 k-points) to 31 min (120 atoms, 49 k-points, cell with vacuum) on 16 vCPUs, summing to 2.5 h.", "r²SCAN single point, 2 runs (120 atoms, 49 k-points, spin-polarised, cell with vacuum): 11 to 13 min each on 32 vCPUs (Intel Xeon).", "r²SCAN relaxation in a fixed cell, 8 runs (spin-polarised, cell with vacuum): from 2.9 min (80 atoms, 9 k-points, 6 steps) to 16 min (120 atoms, 25 k-points, 4 steps) on 16 vCPUs (Intel Xeon), summing to 63 min.", "HSE06 single point with band energies (20 atoms, 32 k-points, bands at 3 k-points, spin-polarised): 41 s on 16 vCPUs (AMD EPYC).", "r²SCAN single point with band energies, 4 runs (spin-polarised): from 10 s (20 atoms, 32 k-points, bands at 1 k-point) to 64 min (120 atoms, 49 k-points, bands at 20 k-points, cell with vacuum) on 16 vCPUs (Intel Xeon), summing to 97 min.", "HSE06 single point, 3 runs (spin-polarised, cell with vacuum): from 7.2 min (80 atoms, 9 k-points) to 51 min (120 atoms, 4 k-points) on 16 vCPUs, summing to 77 min.", "Together these used 120 vCPU-hours.", "These runs were for 4 cuts of its faces together."]}}